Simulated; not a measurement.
{"formula": "CoNi3Ga4", "space_group": "I4/mmm", "property": "altermagnetism and spin splitting", "method": {"name": "r²SCAN", "program": "dft", "known_error": "Its classing of a given order agreed with a second analysis for all 137 antiferromagnets in our tests, so it is as sure as the calculated order and structure."}, "notes": ["The remaining notes are on the crystal's structure and ground state.", "r²SCAN puts the magnetic metals Cr, Fe and Co too low in energy beside many of their compounds, so one that has been made can seem unstable, most of all where that element is among its competing phases.", "r²SCAN can give a metal moments that are too large, or that the real one lacks, and can choose the wrong order."], "values": {"is_altermagnet": false, "largest_spin_moment_within_a_sphere_μB": 1.28}, "structure": {"cell": {"a": 4.062, "c": 11.583}, "sites": [["Co", "2a", 0, 0, 0], ["Ni", "2b", 0, 0, 0.5], ["Ni", "4e", 0, 0, 0.2475], ["Ga", "8g", 0, 0.5, 0.1251]], "relaxed_in": "r²SCAN", "starting_structure": "a calculated one from the Alexandria database"}, "ground_state": {"method": "r²SCAN", "program": "dft", "energy_above_hull_meV_per_atom": 46, "magnetic_order": "antiferromagnetic"}, "notes_on_the_results": {"notes": ["In the calculated order, spins are parallel out to 5.74 Å, and opposed in all of the Co–Co pairs at 6.46 Å and in none at 8.12 Å. The real crystal's pattern can be another.", "It isn't an altermagnet, since a translation takes one spin's atoms to the other's, which makes the two spins' bands the same at every k-point. None of the orders that were searched is one."]}}